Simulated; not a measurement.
{"formula": "Y4Co7Si6", "space_group": "Im-3m", "property": "electric field gradients and quadrupole couplings", "method": {"name": "r²SCAN", "program": "dft", "known_error": "In our tests on 74 crystals, none a known magnet or with a U, 83 quadrupole couplings lay typically 10% from the measured ones, but small ones can be far off, and in four salts with nearly degenerate d orbitals Fe's Mössbauer splittings were mostly 1.6 to 3 times too large."}, "notes": ["The gradients are for atoms at rest. Vzz is the tensor's principal value of largest size. A coupling is the size of eQVzz/h, for the isotope's tabulated quadrupole moment Q (Stone, IAEA, INDC(NDS)-0833, 2021). A site's number counts its element's sites in the structure's order.", "The gradients are those of the magnetic state, whose order, uneven filling of the orbitals or slight distortion can give a site a gradient or an asymmetry that the structure's symmetry forbids. Where it makes a site's atoms differ, the largest is given. An NQR line leaves out the hyperfine field of that order, which would split it.", "The remaining notes are on the crystal's structure and ground state.", "r²SCAN puts the magnetic metals Cr, Fe and Co too low in energy beside many of their compounds, so one that has been made can seem unstable, most of all where that element is among its competing phases.", "r²SCAN can give a metal moments that are too large, or that the real one lacks, and can choose the wrong order."], "caution": "Some of these results are doubtful; see the notes after them.", "structure": {"cell": {"a": 8.004}, "sites": [["Y", "8c", 0.25, 0.25, 0.25], ["Co", "2a", 0, 0, 0], ["Co", "12d", 0.25, 0, 0.5], ["Si", "12e", 0.3443, 0, 0]], "relaxed_in": "r²SCAN", "starting_structure": "a guess, made by putting other elements into a known structure and scaling its cell"}, "values": {"sites": {"Y": {"Vzz_1e21_V_per_m2": 10.6, "asymmetry": 0.0}, "Co1": {"Vzz_1e21_V_per_m2": 0.0}, "Co2": {"Vzz_1e21_V_per_m2": 0.93, "asymmetry": 0.0, "Vzz_axis": "along ⟨100⟩", "isotope": "59Co", "quadrupole_coupling_size_MHz": 9.49, "highest_NQR_line_MHz": 2.03}, "Si": {"Vzz_1e21_V_per_m2": 2.69, "asymmetry": 0.0}}}, "ground_state": {"method": "r²SCAN", "program": "dft", "energy_above_hull_meV_per_atom": 136, "magnetic_order": "ferromagnetic"}, "notes_on_the_results": {"notes": ["By Löwdin's projections, Co2's d orbitals hold 8.00 electrons, and dxy + dx²−y² − (dxz + dyz)/2 − dz² is +0.19, with z along the axis of Vzz. These counts move charge from anions to cations, so they compare only between sites with like neighbours, and to about 0.03 electron. A positive imbalance makes Vzz more positive, but uneven p orbitals, which aren't counted, often outweigh it.", "At Y and Si, a coarser mesh of k-points may change the gradient by up to a quarter, or by 0.04 × 10²¹ V/m² where it is small."]}, "run_times": {"this_property": ["r²SCAN single point with electric field gradients, 2 runs (17 atoms, spin-polarised): 24 s (7×7×7 k-mesh) and 26 s (9×9×9 k-mesh) on 16 vCPUs.", "r²SCAN single point (17 atoms, 8×8×8 k-mesh, spin-polarised): 25 s on 16 vCPUs (AMD EPYC).", "Together these used 20 vCPU-minutes."]}}